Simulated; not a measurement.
{"formula": "Rb4P2O7", "space_group": "P6_3/mmc", "property": "refractive index and optical absorption", "method": {"name": "r²SCAN by independent particles, moved to HSE06's gap, without excitons, local fields, phonons or spin–orbit coupling", "program": "dft", "known_error": "In our tests on 54 crystals with direct gaps over 1.2 eV, it missed the refractive index measured below the gap by 3% on average, while Abbe numbers were about a quarter too high, and absorption near the edge was often only half the measured."}, "notes": ["The remaining notes are on the crystal's structure and ground state.", "The gap in r²SCAN is typically 20 to 30% too narrow, by our tests."], "caution": "The crystal's structure or ground state is in some doubt; see the notes after the results.", "values": {"refractive_index_at_long_wavelengths": 1.53, "electronic_permittivity": 2.33, "refractive_index_at_589_nm": 1.54, "refractive_index_at_589_nm_by_polarisation": {"across c": 1.54, "along c": 1.53}, "birefringence_at_long_wavelengths": 0.002, "birefringence_at_589_nm": 0.002, "abbe_number": 73, "onset_of_direct_absorption_at_1_per_μm_eV": 6.8, "onset_above_band_gap_eV": 1.45, "onset_of_direct_absorption_at_10_per_μm_eV": 8.18, "direct_absorption_at_589_nm_per_μm": 0, "efficiency_of_an_ideal_solar_cell_0.5_μm_thick_by_direct_absorption_percent": 0.0}, "structure": {"cell": {"a": 6.154, "c": 15.254}, "sites": [["Rb", "2a", 0, 0, 0], ["Rb", "2b", 0, 0, 0.25], ["Rb", "4f", "1/3", "2/3", 0.5812], ["P", "4f", "1/3", "2/3", 0.1443], ["O", "2c", "1/3", "2/3", 0.25], ["O", "12k", 0.1963, 0.3926, 0.1162]], "relaxed_in": "r²SCAN", "starting_structure": "a guess, made by putting other elements into another crystal's structure, and relaxing or resizing it with learned potentials"}, "ground_state": {"method": "r²SCAN", "program": "dft", "energy_above_hull_meV_per_atom": 0, "magnetic_order": "none"}, "notes_on_the_results": {"notes": ["Every transition is moved up by 0.98 eV, which makes the least direct gap 5.35 eV, as in HSE06. That is also its band gap.", "The transition across r²SCAN's least direct gap, at Γ, is forbidden or nearly so: its Kane energy 2|p|²/m is under 0.01 eV. The first transition at that point whose mean Kane energy is 1 eV or more lies 1.75 eV higher.", "Direct absorption that is under 1 per μm, but can still matter in a thick piece, begins at the least direct gap of 5.35 eV.", "Some polarisation reaches 1 per μm at 6.77 eV, and at 6.91 eV all of them do, a spread of 0.14 eV. By axis, it is first reached at 6.77 eV across c and 6.91 eV along c. In between, the strongest absorption falls back to 1.2 per μm, at 6.90 eV.", "Up to 12 eV, the mean ε₂, smoothed by 0.1 eV, has peaks of 0.57 at 8.3 eV, 2.7 at 10.0 eV and 3.0 at 10.5 eV.", "The onsets share the error of HSE06's gap. In our tests on crystals other than halides to which it gave 4 to 6 eV, HSE06 missed 14 measured band gaps by 0.4 eV on average, nearly always too narrow, and 28 edges of absorption by as much, either way.", "The remaining notes are on the crystal's structure and ground state.", "Learned potentials relaxed some other structures of this formula and put them higher, and DFT didn't calculate them, so one may still be lower."]}, "run_times": {"this_property": ["HSE06 single point with band energies (26 atoms, 18 k-points, bands at 2 k-points): 19 s on 16 vCPUs (AMD EPYC).", "r²SCAN single point with independent-particle optics (26 atoms, 50 k-points, 185 bands, k·p interpolation between the k-points): 1.8 min on 4 vCPUs (Intel Xeon).", "r²SCAN single point with independent-particle optics (26 atoms, 50 k-points, 1 k-point for the optics, 52 empty bands): 27 s on 4 vCPUs (Intel Xeon).", "Together these used 14 vCPU-minutes."]}}